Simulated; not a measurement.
{"formula": "LaFeP", "space_group": "P4/nmm", "property": "optical response and colour of a metal", "method": {"name": "r²SCAN+rVV10", "program": "dft", "known_error": "In our tests on 21 metals, its reflectance near 633 nm missed the measured one by 4 percentage points in the median, but by 19 to 28 in copper, TiN and AuAl₂, and in an earlier test by 38 in VN."}, "notes": ["The spectrum is that of independent particles, without local fields or spin–orbit coupling. The free electrons' damping isn't calculated, but taken as 0.1 eV. The transitions between bands are smeared by 0.1 eV, and their lifetimes, which would smooth peaks and dips, are left out.", "A reflectance is a flat surface's at normal incidence, and the colour is that of its mirror reflection in daylight. They and ε are means over polarisations. The film is free-standing and has that mean ε, and the sunlight is AM1.5G. The sphere is far smaller than the wavelength, and a value for a range is a mean over photon energy.", "These are the figures of the magnetic order that is given, and can change much with that order. The plasma energy and colour can be far off if the moments are false. Local fields would change ε most for light polarised perpendicular to its layers. r²SCAN+rVV10 misplaces the f levels of La, so the transitions from or to them are unreliable.", "The remaining notes are on the crystal's structure and ground state.", "In square sheets of Fe in tetrahedra, r²SCAN gives moments that are too large, and often a gap. Real crystals with such sheets are mostly metals, with smaller moments or, as in FeSe and LiFeAs, no magnetic order."], "caution": "Some of these results are doubtful; see the notes after them.", "values": {"unscreened_plasma_energy_of_free_electrons_eV": null, "polarisation_of_plasmon_and_onset": "none, as they are those of the mean ε", "lowest_plasmon_eV": null, "interband_onset_eV": null, "reflectance_percent": {"450 nm": 41, "550 nm": 49, "633 nm": 51, "650 nm": 53}, "permittivity_at_633_nm": {"ε1": -0.11, "ε2": 16}, "interband_ε2": {"0.5 eV": 20, "0.75 eV": 27, "1 eV": 28, "1.25 eV": 32, "1.5 eV": 29, "2 eV": 16, "3 eV": 11, "5 eV": 9.5}, "plasmonic_quality_−ε1/ε2_at_633_nm": 0.01, "colour_CIELAB": {"L*": 75, "a*": -2, "b*": 6, "C*": 7}, "sunlight_absorbed_by_an_opaque_piece_percent": 47, "daylight_through_a_10_nm_film_percent": 29, "width_of_hyperbolic_range_eV": 0.0, "absorption_of_a_small_sphere_in_water_um2_per_um3": {"400 to 700 nm": 19, "700 to 1350 nm": 4.0}, "mean_interband_ε2_from_800_to_2500_nm": 28}, "structure": {"origin_choice": 2, "cell": {"a": 3.827, "c": 8.367}, "sites": [["La", "2c", 0.25, 0.25, 0.2908], ["Fe", "2a", 0.75, 0.25, 0], ["P", "2c", 0.25, 0.25, 0.8648]], "relaxed_in": "r²SCAN+rVV10", "starting_structure": "a calculated one from the Alexandria database"}, "ground_state": {"method": "r²SCAN+rVV10", "program": "dft", "energy_above_hull_meV_per_atom": 318, "magnetic_order": "antiferromagnetic"}, "notes_on_the_results": {"notes": ["In this method it is a semimetal, whose few free carriers depend on how the Fermi level is smeared. Their plasma energy comes out about 1.4 eV (1.3 across c and 1.6 along c), which is too rough to count as a value, and the plasmon gets none either.", "Up to 8 eV, the mean ε₂ of the transitions between bands has local peaks of 32 at 1.3 eV and 10 at 5.2 eV. It is already over 1 at 0.3 eV, the lowest energy that is looked at, so no onset is given.", "At 633 nm, by axis, ε is 1.3 + 19i across c and −2.9 + 10i along c. Depending on the polarisation, it reflects 52% across c and 50% along c, a contrast of 2 points.", "Between 0.5 and 5 eV, a small sphere of it in water absorbs with its most prominent peak at 4.04 eV, where its cross-section for each volume is 45 μm² per μm³ and ε is −0.12 + 6.7i for the polarisation that absorbs most. The sphere's plasmon needs ε₁ near −3.5 and a small ε₂.", "From 5.75 eV to 6.31 eV, ε₁ is negative for one polarisation and positive for another, and that is the widest of several such stretches. But to count as hyperbolic it has to be larger in size than ε₂ in both, and no such range is 0.05 eV wide. Within that stretch it comes nearest at 6.08 eV, where ε is 0.65 + 6.3i across c and −2.5 + 7.3i along c.", "The remaining notes are on the crystal's structure and ground state.", "DFT often gives a metal weak moments that the real one lacks, so this one's may not be real."]}, "run_times": {"this_property": ["r²SCAN+rVV10 single point with independent-particle optics (6 atoms, 648 k-points, 324-point k-mesh for the optics, 103 bands, k·p interpolation between the k-points, spin-polarised): 2.3 min on 4 vCPUs (AMD EPYC)."]}}